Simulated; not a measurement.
{"formula": "Fe(C3H6O)2(SCN)2", "space_group": "P-1", "property": "infrared spectrum", "method": {"name": "r²SCAN+rVV10, from the harmonic vibrations at Γ and the Born charges, with those charges from Berry phases, and with the electronic permittivity in HSE06", "program": "dft", "known_error": "In our tests of r²SCAN on 200 measured infrared and Raman lines of 41 crystals, half of the frequencies were within 1.6% and nine in ten within 7%, soft ones worst, but no intensity was compared with a measurement; none of those tests was on a magnet."}, "notes": ["In our tests HSE06's electronic permittivity was 5% below the measured one in MnO, and 7 to 25% below PBEsol+U's in four oxides.", "By symmetry, the optical modes are 39Ag, seen in Raman spectra alone; and 39Au, seen in infrared spectra alone.", "Only a few kinds of bond are examined in naming a mode's motion, so it may also stretch others.", "The lines are at their harmonic, transverse frequencies. Stability away from Γ wasn't calculated. Intensities are areas, averaged over directions and for a mole of the formula as it's written. A relative one has the largest as 100, and is null where symmetry forbids the line. Only the main shares of the kinetic energy are given.", "Harmonic stretches of bonds to H lie several per cent above the real ones.", "The remaining notes are on the crystal's structure and ground state.", "Without a U, the gap in r²SCAN+rVV10 of a compound with moments on an open d shell can be several times too narrow.", "r²SCAN+rVV10 can choose the wrong magnetic order, or give one to a crystal that really has none."], "caution": "The crystal's structure or ground state is in some doubt; see the notes after the results.", "values": {"infrared_active_lines": 39, "strongest_line_cm-1": 2125, "its_intensity_km_per_mol": 1896, "total_intensity_km_per_mol": 5235, "highest_polar_longitudinal_frequency_cm-1": 3174, "lines": [{"frequency_cm-1": 57, "symmetry": "Ag", "relative_intensity": null, "raman_active": true, "kinetic_energy": "S 56%, C 26%"}, {"frequency_cm-1": 65, "symmetry": "Ag", "relative_intensity": null, "raman_active": true, "kinetic_energy": "C 59%, O 17%, H 16%", "motion": "shifts C₃H₆O groups"}, {"frequency_cm-1": 73, "symmetry": "Au", "relative_intensity": 0, "raman_active": false, "kinetic_energy": "C 47%, H 26%"}, {"frequency_cm-1": 100, "symmetry": "Au", "relative_intensity": 0, "raman_active": false, "kinetic_energy": "S 43%, C 25%"}, {"frequency_cm-1": 108, "symmetry": "Ag", "relative_intensity": null, "raman_active": true, "kinetic_energy": "C 42%, H 22%, O 16%", "motion": "turns C₃H₆O groups"}, {"frequency_cm-1": 112, "symmetry": "Au", "relative_intensity": 1, "raman_active": false, "kinetic_energy": "C 45%, S 24%, Fe 15%"}, {"frequency_cm-1": 116, "symmetry": "Au", "relative_intensity": 0, "raman_active": false, "kinetic_energy": "C 48%, H 33%", "motion": "turns C₃H₆O groups"}, {"frequency_cm-1": 121, "symmetry": "Ag", "relative_intensity": null, "raman_active": true, "kinetic_energy": "C 49%, H 23%, O 19%", "motion": "turns C₃H₆O groups"}, {"frequency_cm-1": 130, "symmetry": "Ag", "relative_intensity": null, "raman_active": true, "kinetic_energy": "C 42%, S 26%, H 20%"}, {"frequency_cm-1": 138, "symmetry": "Ag", "relative_intensity": null, "raman_active": true, "kinetic_energy": "C 46%, S 31%"}, {"frequency_cm-1": 139, "symmetry": "Au", "relative_intensity": 1, "raman_active": false, "kinetic_energy": "O 43%, C 24%", "motion": "turns C₃H₆O groups"}, {"frequency_cm-1": 145, "symmetry": "Ag", "relative_intensity": null, "raman_active": true, "kinetic_energy": "H 80%", "motion": "bends C₃H₆O groups"}, {"frequency_cm-1": 151, "symmetry": "Au", "relative_intensity": 0, "raman_active": false, "kinetic_energy": "H 54%, C 21%"}, {"frequency_cm-1": 152, "symmetry": "Ag", "relative_intensity": null, "raman_active": true, "kinetic_energy": "S 44%, C 34%", "motion": "shifts SCN groups"}, {"frequency_cm-1": 158, "symmetry": "Ag", "relative_intensity": null, "raman_active": true, "kinetic_energy": "S 31%, C 24%, O 23%"}, {"frequency_cm-1": 162, "symmetry": "Au", "relative_intensity": 0, "raman_active": false, "kinetic_energy": "O 35%, C 25%, H 22%"}, {"frequency_cm-1": 168, "symmetry": "Au", "relative_intensity": 10, "raman_active": false, "kinetic_energy": "Fe 45%, S 34%"}, {"frequency_cm-1": 177, "symmetry": "Ag", "relative_intensity": null, "raman_active": true, "kinetic_energy": "N 39%, S 26%, C 20%"}, {"frequency_cm-1": 189, "symmetry": "Au", "relative_intensity": 8, "raman_active": false, "kinetic_energy": "N 39%, Fe 26%, C 22%"}, {"frequency_cm-1": 189, "symmetry": "Ag", "relative_intensity": null, "raman_active": true, "kinetic_energy": "H 69%", "motion": "bends C₃H₆O groups"}, {"frequency_cm-1": 194, "symmetry": "Au", "relative_intensity": 0, "raman_active": false, "kinetic_energy": "H 95%", "motion": "bends C₃H₆O groups"}, {"frequency_cm-1": 202, "symmetry": "Ag", "relative_intensity": null, "raman_active": true, "kinetic_energy": "N 33%, H 26%, O 24%"}, {"frequency_cm-1": 224, "symmetry": "Au", "relative_intensity": 2, "raman_active": false, "kinetic_energy": "C 28%, Fe 26%, O 24%"}, {"frequency_cm-1": 236, "symmetry": "Ag", "relative_intensity": null, "raman_active": true, "kinetic_energy": "N 35%, C 31%, S 15%"}, {"frequency_cm-1": 236, "symmetry": "Au", "relative_intensity": 2, "raman_active": false, "kinetic_energy": "N 47%, S 26%", "motion": "turns SCN groups"}, {"frequency_cm-1": 282, "symmetry": "Au", "relative_intensity": 4, "raman_active": false, "kinetic_energy": "Fe 63%, S 23%", "motion": "stretches Fe–N"}, {"frequency_cm-1": 413, "symmetry": "Au", "relative_intensity": 3, "raman_active": false, "kinetic_energy": "C 45%, H 41%", "motion": "bends C₃H₆O groups"}, {"frequency_cm-1": 418, "symmetry": "Ag", "relative_intensity": null, "raman_active": true, "kinetic_energy": "C 45%, H 41%", "motion": "bends C₃H₆O groups"}, {"frequency_cm-1": 463, "symmetry": "Au", "relative_intensity": 0, "raman_active": false, "kinetic_energy": "C 69%, N 26%", "motion": "bends SCN groups"}, {"frequency_cm-1": 467, "symmetry": "Ag", "relative_intensity": null, "raman_active": true, "kinetic_energy": "C 71%, N 24%", "motion": "bends SCN groups"}, {"frequency_cm-1": 477, "symmetry": "Ag", "relative_intensity": null, "raman_active": true, "kinetic_energy": "C 73%, N 22%", "motion": "bends SCN groups"}, {"frequency_cm-1": 482, "symmetry": "Au", "relative_intensity": 0, "raman_active": false, "kinetic_energy": "C 72%, N 22%", "motion": "bends SCN groups"}, {"frequency_cm-1": 495, "symmetry": "Ag", "relative_intensity": null, "raman_active": true, "kinetic_energy": "H 48%, C 43%", "motion": "bends C₃H₆O groups"}, {"frequency_cm-1": 495, "symmetry": "Au", "relative_intensity": 0, "raman_active": false, "kinetic_energy": "H 47%, C 44%", "motion": "bends C₃H₆O groups"}, {"frequency_cm-1": 545, "symmetry": "Ag", "relative_intensity": null, "raman_active": true, "kinetic_energy": "O 46%, C 32%, H 22%", "motion": "bends C₃H₆O groups"}, {"frequency_cm-1": 546, "symmetry": "Au", "relative_intensity": 4, "raman_active": false, "kinetic_energy": "O 47%, C 31%, H 22%", "motion": "bends C₃H₆O groups"}, {"frequency_cm-1": 818, "symmetry": "Ag", "relative_intensity": null, "raman_active": true, "kinetic_energy": "C 41%, H 20%, N 16%"}, {"frequency_cm-1": 820, "symmetry": "Au", "relative_intensity": 3, "raman_active": false, "kinetic_energy": "C 34%, N 25%, S 25%", "motion": "stretches C–S"}, {"frequency_cm-1": 826, "symmetry": "Ag", "relative_intensity": null, "raman_active": true, "kinetic_energy": "C 36%, N 23%, S 22%", "motion": "stretches C–S"}, {"frequency_cm-1": 826, "symmetry": "Au", "relative_intensity": 0, "raman_active": false, "kinetic_energy": "C 46%, H 18%"}, {"frequency_cm-1": 877, "symmetry": "Ag", "relative_intensity": null, "raman_active": true, "kinetic_energy": "H 72%, C 26%", "motion": "bends C₃H₆O groups"}, {"frequency_cm-1": 879, "symmetry": "Au", "relative_intensity": 0, "raman_active": false, "kinetic_energy": "H 75%, C 23%", "motion": "bends C₃H₆O groups"}, {"frequency_cm-1": 920, "symmetry": "Ag", "relative_intensity": null, "raman_active": true, "kinetic_energy": "H 62%, C 38%", "motion": "bends C₃H₆O groups"}, {"frequency_cm-1": 921, "symmetry": "Au", "relative_intensity": 1, "raman_active": false, "kinetic_energy": "H 62%, C 37%", "motion": "bends C₃H₆O groups"}, {"frequency_cm-1": 1080, "symmetry": "Ag", "relative_intensity": null, "raman_active": true, "kinetic_energy": "H 59%, C 28%", "motion": "bends C₃H₆O groups"}, {"frequency_cm-1": 1082, "symmetry": "Au", "relative_intensity": 0, "raman_active": false, "kinetic_energy": "H 59%, C 27%", "motion": "bends C₃H₆O groups"}, {"frequency_cm-1": 1099, "symmetry": "Au", "relative_intensity": 3, "raman_active": false, "kinetic_energy": "C 53%, H 46%", "motion": "bends C₃H₆O groups"}, {"frequency_cm-1": 1104, "symmetry": "Ag", "relative_intensity": null, "raman_active": true, "kinetic_energy": "C 53%, H 45%", "motion": "bends C₃H₆O groups"}, {"frequency_cm-1": 1254, "symmetry": "Ag", "relative_intensity": null, "raman_active": true, "kinetic_energy": "C 61%, H 38%", "motion": "bends C₃H₆O groups"}, {"frequency_cm-1": 1262, "symmetry": "Au", "relative_intensity": 11, "raman_active": false, "kinetic_energy": "C 63%, H 35%"}, {"frequency_cm-1": 1355, "symmetry": "Au", "relative_intensity": 8, "raman_active": false, "kinetic_energy": "H 81%, C 19%", "motion": "bends C₃H₆O groups"}, {"frequency_cm-1": 1361, "symmetry": "Ag", "relative_intensity": null, "raman_active": true, "kinetic_energy": "H 79%, C 21%", "motion": "bends C₃H₆O groups"}, {"frequency_cm-1": 1373, "symmetry": "Au", "relative_intensity": 15, "raman_active": false, "kinetic_energy": "H 67%, C 33%", "motion": "bends C₃H₆O groups"}, {"frequency_cm-1": 1382, "symmetry": "Ag", "relative_intensity": null, "raman_active": true, "kinetic_energy": "H 70%, C 30%", "motion": "bends C₃H₆O groups"}, {"frequency_cm-1": 1417, "symmetry": "Ag", "relative_intensity": null, "raman_active": true, "kinetic_energy": "H 93%", "motion": "bends C₃H₆O groups"}, {"frequency_cm-1": 1421, "symmetry": "Au", "relative_intensity": 14, "raman_active": false, "kinetic_energy": "H 93%", "motion": "bends C₃H₆O groups"}, {"frequency_cm-1": 1433, "symmetry": "Ag", "relative_intensity": null, "raman_active": true, "kinetic_energy": "H 95%", "motion": "bends C₃H₆O groups"}, {"frequency_cm-1": 1434, "symmetry": "Au", "relative_intensity": 2, "raman_active": false, "kinetic_energy": "H 96%", "motion": "bends C₃H₆O groups"}, {"frequency_cm-1": 1445, "symmetry": "Au", "relative_intensity": 4, "raman_active": false, "kinetic_energy": "H 93%", "motion": "bends C₃H₆O groups"}, {"frequency_cm-1": 1451, "symmetry": "Ag", "relative_intensity": null, "raman_active": true, "kinetic_energy": "H 92%", "motion": "bends C₃H₆O groups"}, {"frequency_cm-1": 1462, "symmetry": "Au", "relative_intensity": 4, "raman_active": false, "kinetic_energy": "H 91%", "motion": "bends C₃H₆O groups"}, {"frequency_cm-1": 1472, "symmetry": "Ag", "relative_intensity": null, "raman_active": true, "kinetic_energy": "H 90%", "motion": "bends C₃H₆O groups"}, {"frequency_cm-1": 1668, "symmetry": "Ag", "relative_intensity": null, "raman_active": true, "kinetic_energy": "C 63%, O 30%", "motion": "stretches C–O"}, {"frequency_cm-1": 1674, "symmetry": "Au", "relative_intensity": 62, "raman_active": false, "kinetic_energy": "C 63%, O 30%", "motion": "stretches C–O"}, {"frequency_cm-1": 2125, "symmetry": "Au", "relative_intensity": 100, "raman_active": false, "kinetic_energy": "C 60%, N 40%", "motion": "stretches C–N"}, {"frequency_cm-1": 2126, "symmetry": "Ag", "relative_intensity": null, "raman_active": true, "kinetic_energy": "C 60%, N 40%", "motion": "stretches C–N"}, {"frequency_cm-1": 3007, "symmetry": "Ag", "relative_intensity": null, "raman_active": true, "kinetic_energy": "H 96%", "motion": "stretches C–H"}, {"frequency_cm-1": 3007, "symmetry": "Au", "relative_intensity": 2, "raman_active": false, "kinetic_energy": "H 96%", "motion": "stretches C–H symmetrically"}, {"frequency_cm-1": 3015, "symmetry": "Au", "relative_intensity": 4, "raman_active": false, "kinetic_energy": "H 96%", "motion": "stretches C–H"}, {"frequency_cm-1": 3016, "symmetry": "Ag", "relative_intensity": null, "raman_active": true, "kinetic_energy": "H 96%", "motion": "stretches C–H"}, {"frequency_cm-1": 3067, "symmetry": "Au", "relative_intensity": 0, "raman_active": false, "kinetic_energy": "H 91%", "motion": "stretches C–H antisymmetrically"}, {"frequency_cm-1": 3068, "symmetry": "Ag", "relative_intensity": null, "raman_active": true, "kinetic_energy": "H 92%", "motion": "stretches C–H antisymmetrically"}, {"frequency_cm-1": 3089, "symmetry": "Au", "relative_intensity": 3, "raman_active": false, "kinetic_energy": "H 92%", "motion": "stretches C–H antisymmetrically"}, {"frequency_cm-1": 3089, "symmetry": "Ag", "relative_intensity": null, "raman_active": true, "kinetic_energy": "H 92%", "motion": "stretches C–H antisymmetrically"}, {"frequency_cm-1": 3152, "symmetry": "Au", "relative_intensity": 0, "raman_active": false, "kinetic_energy": "H 91%", "motion": "stretches C–H antisymmetrically"}, {"frequency_cm-1": 3152, "symmetry": "Ag", "relative_intensity": null, "raman_active": true, "kinetic_energy": "H 91%", "motion": "stretches C–H antisymmetrically"}, {"frequency_cm-1": 3173, "symmetry": "Ag", "relative_intensity": null, "raman_active": true, "kinetic_energy": "H 91%", "motion": "stretches C–H antisymmetrically"}, {"frequency_cm-1": 3174, "symmetry": "Au", "relative_intensity": 0, "raman_active": false, "kinetic_energy": "H 91%", "motion": "stretches C–H antisymmetrically"}]}, "structure": {"cell": {"a": 5.646, "b": 7.476, "c": 7.644, "alpha": 108.08, "beta": 100.25, "gamma": 96.9}, "sites": [["N", "2i", 0.24, 0.895, 0.8428], ["H", "2i", 0.0359, 0.5577, 0.7559], ["H", "2i", 0.1505, 0.6199, 0.4453], ["H", "2i", 0.1558, 0.3534, 0.6432], ["H", "2i", 0.3975, 0.5421, 0.1676], ["H", "2i", 0.406, 0.7295, 0.0651], ["H", "2i", 0.4795, 0.7825, 0.3141], ["Fe", "1a", 0, 0, 0], ["C", "2i", -0.0081, 0.4027, 0.6805], ["C", "2i", 0.103, 0.6916, 0.1941], ["C", "2i", 0.3613, 0.6854, 0.1798], ["C", "2i", 0.4136, 0.8583, 0.7847], ["O", "2i", 0.0322, 0.2313, 0.893], ["S", "2i", 0.3421, 0.1925, 0.2914]], "relaxed_in": "r²SCAN+rVV10", "starting_structure": "a measured one from the Crystallography Open Database"}, "ground_state": {"method": "r²SCAN+rVV10", "program": "dft", "energy_above_hull_meV_per_atom": 219, "magnetic_order": "ferromagnetic", "kind_of_order_is_decided_in_this_method": false}, "notes_on_the_results": {"notes": ["The Born charges, as means over directions and each element's atoms, are −1.04 for N, 0.10 for H, 2.18 for Fe, 0.35 for C, −1.26 for O and −0.81 for S. A line's dipole needn't follow from the mean Born charges, since their principal values run from −2.16 to −0.41 for N, from 1.19 to 2.89 for Fe, from −0.81 to 2.74 for C, from −2.36 to −0.48 for O and from −1.61 to −0.29 for S.", "The remaining notes are on the crystal's structure and ground state.", "Its volume ends 5% smaller than in the measured structure from which it began. The calculation leaves out thermal and zero-point expansion.", "The magnetic order is undecided, since the lowest states are too close to rank with confidence."]}, "run_times": {"this_property": ["r²SCAN+rVV10 finite-difference Γ-point phonons with their ground state (27 atoms, 140 k-points, spin-polarised): 91 min on 16 vCPUs (Intel Xeon).", "r²SCAN+rVV10 single point with Berry-phase polarisation, 82 runs (27 atoms, 175 k-points, spin-polarised): 37 s to 2.8 min each on 16 vCPUs, summing to 2.0 h.", "HSE06 single point (27 atoms, 36 k-points, spin-polarised): 73 s on 16 vCPUs (Intel Xeon).", "HSE06 DFPT permittivity and Born charges with their ground state (27 atoms, 36 k-points, further k-points of its own for the field's response, spin-polarised): 12 min on 32 vCPUs (Intel Xeon).", "Together these used 64 vCPU-hours."]}}